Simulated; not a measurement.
{"formula": "Mg3Pd12Cu", "space_group": "P4/mmm", "property": "optical response and colour of a metal", "method": {"name": "r²SCAN", "program": "dft", "known_error": "In our tests on 21 metals, its reflectance near 633 nm missed the measured one by 4 percentage points in the median, but by 19 to 28 in copper, TiN and AuAl₂, and in an earlier test by 38 in VN."}, "notes": ["The spectrum is that of independent particles, without local fields or spin–orbit coupling. The free electrons' damping isn't calculated, but taken as 0.1 eV. The transitions between bands are smeared by 0.1 eV, and their lifetimes, which would smooth peaks and dips, are left out.", "A reflectance is a flat surface's at normal incidence, and the colour is that of its mirror reflection in daylight. They and ε are means over polarisations. The film is free-standing and has that mean ε, and the sunlight is AM1.5G. The sphere is far smaller than the wavelength, and a value for a range is a mean over photon energy.", "The lowest plasmon is taken as the first energy at which ε₁ rises through zero with an ε₂ under 2, or under 5 if that zero is sharp."], "values": {"unscreened_plasma_energy_of_free_electrons_eV": 5.2, "least_unscreened_plasma_energy_over_polarisations_eV": 5.02, "polarisation_of_plasmon_and_onset": "none, as they are those of the mean ε", "lowest_plasmon_eV": null, "interband_onset_eV": null, "reflectance_percent": {"450 nm": 61, "550 nm": 59, "633 nm": 63, "650 nm": 64}, "permittivity_at_633_nm": {"ε1": -9.0, "ε2": 16}, "interband_ε2": {"0.5 eV": 85, "0.75 eV": 54, "1 eV": 29, "1.25 eV": 22, "1.5 eV": 20, "2 eV": 15, "3 eV": 10, "5 eV": 5.1}, "plasmonic_quality_−ε1/ε2_at_633_nm": 0.56, "colour_CIELAB": {"L*": 82, "a*": 3, "b*": 0, "C*": 3}, "sunlight_absorbed_by_an_opaque_piece_percent": 30, "daylight_through_a_10_nm_film_percent": 27, "width_of_hyperbolic_range_eV": 0.0, "absorption_of_a_small_sphere_in_water_um2_per_um3": {"400 to 700 nm": 18, "700 to 1350 nm": 4.4}, "mean_interband_ε2_from_800_to_2500_nm": 38}, "structure": {"cell": {"a": 3.906, "c": 15.645}, "sites": [["Mg", "1a", 0, 0, 0], ["Mg", "2g", 0, 0, 0.2534], ["Pd", "1c", 0.5, 0.5, 0], ["Pd", "1d", 0.5, 0.5, 0.5], ["Pd", "2h", 0.5, 0.5, 0.2537], ["Pd", "4i", 0, 0.5, 0.1269], ["Pd", "4i", 0, 0.5, 0.3801], ["Cu", "1b", 0, 0, 0.5]], "relaxed_in": "r²SCAN", "starting_structure": "a calculated one from the Alexandria database"}, "ground_state": {"method": "r²SCAN", "program": "dft", "energy_above_hull_meV_per_atom": 14, "magnetic_order": "none"}, "notes_on_the_results": {"notes": ["The free electrons' plasma energy is 5.20 eV (5.3 across c and 5.0 along c). The mean ε₁ first rises through zero at 7.30 eV, but with an ε₂ of 2.3 that is too damped to count as a plasmon. With such a loss a zero counts only if its width is under a fifth of its energy, and this one's width is 5.86 eV. The mean ε has no plasmon up to 24 eV.", "The mean ε₂ of the transitions between bands is already over 1 at 0.3 eV, the lowest energy that is looked at, so no onset is given.", "The absorption of a small sphere of it in water has no strong, clear peak between 0.5 and 5 eV, but rises to 103 μm² per μm³ by 5 eV. The sphere's plasmon needs ε₁ near −3.5 and a small ε₂."]}, "run_times": {"this_property": ["r²SCAN single point with independent-particle optics (16 atoms, 256 k-points, 128-point k-mesh for the optics, 268 bands, k·p interpolation between the k-points): 8.1 min on 4 vCPUs (Intel Xeon)."]}}